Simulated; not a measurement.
{"formula": "La6SbAs3Se2", "space_group": "C2/m", "property": "Bader charges", "method": {"name": "r²SCAN+rVV10, with Bader's analysis of the density", "program": "our DFT code", "known_error": "In our tests on over 100 crystals, our DFT code's and VASP's mean charges of an element differed by 0.01 e in the median, and by about 0.3 e at most, in perchlorates, where our DFT code's match a calculation with all the electrons."}, "notes": ["A Bader charge is not an oxidation state: in a salt it's usually smaller, and in an alloy it also counts how the atoms share the space.", "Our own script averages the atoms' charges, and gives any maximum of the density on a bond between two like atoms of a non-metal or metalloid to those atoms.", "Electrons between the atoms, as in an electride, count as an atom's unless the density has a maximum there.", "The values leave out spin–orbit coupling."], "values": {"mean_charges_e": {"La": 1.63, "Sb": -1.64, "As": -1.76, "Se": -1.42}, "mean_basin_volumes_Å3": {"La": 23.4, "Sb": 42.1, "As": 35.5, "Se": 34.7}}, "structure": {"cell": {"a": 7.588, "b": 13.148, "c": 7.616, "beta": 109.35}, "sites": [["La", "4i", 0.2512, 0, 0.7391], ["La", "8j", 0.2437, 0.3309, 0.7389], ["Sb", "2a", 0, 0, 0], ["As", "2d", 0, 0.5, 0.5], ["As", "4h", 0, 0.1654, 0.5], ["Se", "4g", 0, 0.3332, 0]], "relaxed_in": "r²SCAN+rVV10", "starting_structure": "a calculated one from the Alexandria database"}, "ground_state": {"method": "r²SCAN+rVV10", "program": "our DFT code", "energy_above_hull_meV_per_atom": 8, "magnetic_order": "none"}, "run_times": {"this_property": ["Our DFT code, r²SCAN+rVV10 single point with Bader charges (12 atoms, 294 k-points): 29 s on 16 vCPUs (AMD EPYC)."]}}